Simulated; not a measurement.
{"fragment": "NH3", "formula": "H3N", "face": "Ti₅Si₃(0001)", "about": "Part of a network of reactions for the thermal atomic layer deposition of Ti5Si3 on itself. The slab was cut from the crystal at rev-vdW-DF2's lattice (a = 7.444, c = 5.105 Å), and is 7.7 Å thick, with its lowest 53% of atoms held and Si and Ti outermost. In rev-vdW-DF2 it had the lowest surface energy of 13 endings of 3 low-index faces that aren't polar, each in its smallest cell, at chemical potentials midway between those of the film's equilibria with its two neighbouring solids. It's a magnet in rev-vdW-DF2, with up to 0.3 μB on an atom, and the learned potentials that proposed its structures take no spin. In rev-vdW-DF2's tests of this slab with Cl, CO and an adatom, a finer k-mesh than the energies' moved an energy of adsorption by up to 0.005 eV (0.2%), and more held layers by 0.08 eV (3.8%), where the percentages are of those energies' mean size. The moments lie in the slab's held underside, and the calculated crystal has none. They vary by a few μB a cell with the method and the k-mesh, at little cost in energy. r²SCAN+rVV10 would make the clean slab a stronger magnet, and 10 meV an atom lower than without spin, but that state isn't used.", "method": "Plane-wave PAW DFT. rev-vdW-DF2 made the structures and vibrations, from starts that learned potentials proposed, and r²SCAN+rVV10, optB88-vdW and RPBE are single points on those structures. optB88-vdW is close kin to rev-vdW-DF2, so their agreement shows little, and RPBE has no dispersion, so it binds large fragments too weakly. A star marks what is adsorbed. Each fragment is alone in its cell on a clean face, where a film that grows is crowded and rough. Energies are electronic, with no zero-point energy unless they say so. The slab is Ti54Si36, with its lowest 48 atoms held, in a cell of 1.44 nm² by 22.5 Å, with a dipole correction. Its k-mesh is 2×2 shifted for structures and 3×3 shifted for energies, which are extrapolated from a Gaussian smearing of 0.2 eV. Each energy had a search for lower electronic states. rev-vdW-DF2's also tested for a magnet, and the other methods have spin only where it found one. Free molecules and solids were relaxed in rev-vdW-DF2 too, in cells and meshes of their own, and each method has one cutoff for them and the slab. Atoms count as bonded within 1.22 times the sum of their covalent radii plus 0.1 Å, and hollows of different stacking aren't told apart. Wavenumbers are with the slab held still, so by the reduced mass the stretch of a bond to one of its atoms is too low, by up to about half where that atom is much the lighter.", "search": "The learned potential PET-MAD relaxed 32 starts, which were made by docking it at random sites. It then tried 16 changes to the lowest. Another learned potential relaxed 96 more starts. DFT relaxed 2 of the proposed structures.", "known_errors": ["Against 9 binding energies of H, O and small molecules on Ru, Rh and Ir, derived from measurements, the mean absolute error was 0.33 eV (29% of the mean size) in rev-vdW-DF2, 0.49 (43%) in r²SCAN+rVV10, 0.33 (29%) in optB88-vdW and 0.29 (25%) in RPBE. In rev-vdW-DF2, all of them were too strong. RPBE's error is mostly that of NH₃ and two alkanes, which it binds too weakly or not at all. In rev-vdW-DF2, 7 differences between them of over 0.2 eV (0.61 on average) were 25% off, and 100% had the right sign. So rev-vdW-DF2 missed our pass mark (0.2 eV and 25%, with differences under 50% off and 85% right in sign). Trends between faces are barely tested. No measured case had a halogen, a precursor or a large ligand, or was on Mo or a compound.", "A random 75 early fragments were searched again, about three times as hard and from another seed. In rev-vdW-DF2 that found a state over 0.1 eV lower (3% of a mean formation energy) in 6 of them, by at most 0.8 eV. The larger ones among them had had about 50 to 65 starts on PET-MAD, where later ones have 112."], "adsorption_energy_eV": {"reaction": "NH3(g) → NH3*", "rev-vdW-DF2": -1.27, "r²SCAN+rVV10": -1.37, "optB88-vdW": -1.26, "RPBE": -0.83, "range": "0.54 eV, 46% of their mean size (0.11 eV without RPBE)", "signs": "agree"}, "desorption": {"about": "Whole, by detailed balance with an ideal gas, assuming that every collision sticks with no barrier, on 15 sites a nm². It may react sooner. The adsorbate's atoms vibrate harmonically on a rigid slab, with imaginary modes and those under 50 cm⁻¹ raised to that, which understates the entropy of what is loosely bound.", "°C": [200, 300, 400], "rev-vdW-DF2_zero_point_change_on_adsorbing_eV": 0.1, "free_energy_of_adsorption_at_10_Pa_eV": {"rev-vdW-DF2": [-0.11, 0.11, 0.33], "r²SCAN+rVV10": [-0.22, 0.0, 0.22], "optB88-vdW": [-0.11, 0.11, 0.33], "RPBE": [0.33, 0.55, 0.77]}, "log10_rate_constant_per_s": {"rev-vdW-DF2": [3.1, 5.2, 6.7], "r²SCAN+rVV10": [2.0, 4.3, 5.9], "optB88-vdW": [3.1, 5.3, 6.7], "RPBE": [7.8, 9.1, 10.0], "range": [5.8, 4.8, 4.1], "range_without_RPBE": [1.1, 1.0, 0.8]}}, "in_rev-vdW-DF2": {"bonded": "N to 1 Ti", "bonds_to_the_slab_Å": {"N1–Ti(s)": [2.24]}, "own_bonds_Å": {"N1–H2": 1.02, "N1–H3": 1.02, "N1–H4": 1.02}, "bader_charge_e": 0.05, "bader_charges_e": {"N1": -1.1, "H2": 0.38, "H3": 0.38, "H4": 0.38}, "work_function_eV": {"clean": 4.54, "with_it": 3.94}, "d_band_centre_of_the_bonded_atoms_when_clean_eV": 0.95, "moment_of_the_cell_μB": {"clean": 2.07, "with_it": 1.52}, "largest_move_of_a_slab_atom_Å": 0.2, "wavenumbers_cm-1": "107 110 167 313 509 532 1146 1580 1584 3335 3447 3453", "structure_Å": "N1 0.00 0.00 2.21; H2 0.87 -0.45 2.52; H3 0.02 0.98 2.52; H4 -0.78 -0.47 2.68; Ti(s) -0.21 -0.12 -0.01"}, "doubts": ["Some of these results are doubtful; see the notes after them."], "notes_on_the_results": {"doubts": ["It has no spin in r²SCAN+rVV10, which would make the slab a stronger magnet. Its energy includes rev-vdW-DF2's change with spin less the clean slab's, of -0.01 eV.", "It had the program's warning on its electronic state: unconfirmed state."]}, "run_times": ["a search for a fragment's poses with the learned potential PET-MAD (94 atoms): 164 s on 16 vCPUs (Intel Xeon).", "relaxations with a learned potential, and not DFT (94 atoms): 13 s on one shared H100.", "rev-vdW-DF2 relaxation of a slab, 3 runs (90 to 94 atoms): 360 to 626 s each on 16 vCPUs (AMD EPYC, Intel Xeon).", "rev-vdW-DF2 single point on a slab, with a search for lower electronic states, 5 runs (90 to 94 atoms): 161 to 4,799 s each on 16 vCPUs (AMD EPYC, Intel Xeon).", "r²SCAN+rVV10 single point on a slab, with a search for lower electronic states, 2 runs (90 to 94 atoms): 187 to 357 s each on 16 vCPUs (AMD EPYC).", "optB88-vdW single point on a slab, with a search for lower electronic states, 2 runs (90 to 94 atoms): 1,603 to 6,125 s each on 16 vCPUs (Intel Xeon).", "RPBE single point on a slab, with a search for lower electronic states, 2 runs (90 to 94 atoms): 799 to 1,449 s each on 16 vCPUs (AMD EPYC, Intel Xeon).", "rev-vdW-DF2 force constants of an adsorbate by finite differences in the DFT code (94 atoms): 1,844 s on 16 vCPUs (AMD EPYC)."]}